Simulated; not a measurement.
{"formula": "RbTlAl2Br8", "space_group": "R-3", "property": "electric field gradients and quadrupole couplings", "method": {"name": "r²SCAN+rVV10", "program": "dft", "known_error": "In our tests on 74 crystals, 83 quadrupole couplings of various elements lay typically 10% from the measured ones, and within 25% four times in five, though small ones can be far off."}, "notes": ["The gradients are for atoms at rest. Vzz is the tensor's principal value of largest size. A coupling is the size of eQVzz/h, for the isotope's tabulated quadrupole moment Q (Stone, IAEA, INDC(NDS)-0833, 2021). A site's number counts its element's sites in the structure's order.", "Spin–orbit coupling is left out, which can move the gradients at and beside Tl. In our tests it moved some heavy elements' by next to nothing, and Bi's in Bi₂Se₃ by over half.", "We haven't compared a gradient at Tl with measurement, so the known error doesn't cover it.", "The remaining notes are on the crystal's structure and ground state.", "Without spin–orbit coupling, the gap in r²SCAN+rVV10 of a halide of Tl or Pb is typically about 10% too narrow.", "With spin–orbit coupling a gap in r²SCAN+rVV10 is usually too narrow, so it needn't be nearer the real one than the gap without."], "structure": {"cell": {"a": 7.024, "c": 28.645}, "sites": [["Rb", "3a", 0, 0, 0], ["Tl", "3b", 0, 0, 0.5], ["Al", "6c", 0, 0, 0.2581], ["Br", "6c", 0, 0, 0.3384], ["Br", "18f", -0.0038, 0.394, 0.4357]], "relaxed_in": "r²SCAN+rVV10", "starting_structure": "a calculated one from the Alexandria database"}, "values": {"sites": {"Rb": {"Vzz_1e21_V_per_m2": -2.08, "asymmetry": 0.0, "isotope": "87Rb", "quadrupole_coupling_size_MHz": 6.71, "highest_NQR_line_MHz": 3.35}, "Tl": {"Vzz_1e21_V_per_m2": 0.51, "asymmetry": 0.0}, "Al": {"Vzz_1e21_V_per_m2": -0.3, "asymmetry": 0.0, "isotope": "27Al", "quadrupole_coupling_size_MHz": 1.05, "highest_NQR_line_MHz": 0.315}, "Br1": {"Vzz_1e21_V_per_m2": 26.6, "asymmetry": 0.0, "Vzz_axis": "along c (towards a neighbouring Al)", "isotope": "79Br", "quadrupole_coupling_size_MHz": 199, "highest_NQR_line_MHz": 99.4}, "Br2": {"Vzz_1e21_V_per_m2": 25.6, "asymmetry": 0.31, "Vzz_axis": "towards a neighbouring Al", "isotope": "79Br", "quadrupole_coupling_size_MHz": 191, "highest_NQR_line_MHz": 97.0}}}, "ground_state": {"method": "r²SCAN+rVV10", "program": "dft", "energy_above_hull_meV_per_atom": 8, "magnetic_order": "none"}, "notes_on_the_results": {"notes": ["By Löwdin's projections, Br1's p orbital along the axis of Vzz holds 1.63 electrons, and the two across it 1.90 each on average; Br2's p orbital along the axis of Vzz holds 1.63 electrons, and the two across it 1.88 each on average. These counts move charge from anions to cations, so they compare only between sites with like neighbours, and to about 0.03 electron. In our tests such counts followed large changes of a gradient, but not always those of about 10%."]}, "run_times": {"this_property": ["r²SCAN+rVV10 single point with electric field gradients (12 atoms, 108 k-points): 29 s on 16 vCPUs (Intel Xeon).", "r²SCAN+rVV10 single point (12 atoms, 108 k-points): 8 s on 16 vCPUs (AMD EPYC).", "Together these used 9.9 vCPU-minutes."]}}